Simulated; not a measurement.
{"formula": "Cs3Bi3NpSe8", "space_group": "R-3m", "property": "electric field gradients and quadrupole couplings", "method": {"name": "r²SCAN+rVV10", "program": "dft", "known_error": "In our tests on 74 crystals, none a known magnet or with a U, 83 quadrupole couplings lay typically 10% from the measured ones, but small ones can be far off, and in four salts with nearly degenerate d orbitals Fe's Mössbauer splittings were mostly 1.6 to 3 times too large."}, "notes": ["The gradients are for atoms at rest. Vzz is the tensor's principal value of largest size. A coupling is the size of eQVzz/h, for the isotope's tabulated quadrupole moment Q (Stone, IAEA, INDC(NDS)-0833, 2021, and for Bi arXiv:2503.19488). A site's number counts its element's sites in the structure's order. The gradients are calculated with harder PAW data than usual, which can change the gradients at elements other than Bi by about a tenth.", "Spin–orbit coupling is left out, which can move the gradients at and beside Bi and Np. In our tests it moved some heavy elements' by next to nothing, and Bi's in Bi₂Se₃ by over half.", "The gradients are those of the magnetic state, whose order, uneven filling of the orbitals or slight distortion can give a site a gradient or an asymmetry that the structure's symmetry forbids. Where it makes a site's atoms differ, the largest is given. An NQR line leaves out the hyperfine field of that order, which would split it.", "The remaining notes are on the crystal's structure and ground state.", "A partly filled 5f shell has several states in r²SCAN, and a calculation can end in one that is up to 0.1 eV per atom above the lowest, with another gap and another ranking of the magnetic orders.", "The ground state's moments on neptunium are the spins alone, without the orbital moments that spin–orbit coupling brings. The real moments on neptunium, and their order, may be quite different, or they may vanish.", "r²SCAN puts the filled 5f levels of neptunium too high and the empty ones too low, so the real gap may be much wider than r²SCAN's.", "The ground state's band edges weren't searched for again with spin–orbit coupling, so its gap with that may be too wide. The ground state's two gaps alone don't show whether spin–orbit coupling has inverted the bands.", "With spin–orbit coupling a gap in r²SCAN+rVV10 is usually too narrow, unless the bands are inverted, so it needn't be nearer the real one than the gap without.", "r²SCAN+rVV10 can choose the wrong magnetic order, or give one to a crystal that really has none."], "caution": "The crystal's structure or ground state is in some doubt; see the notes after the results.", "values": {"sites": {"Cs": {"Vzz_1e21_V_per_m2": -12.1, "asymmetry": 0.5, "isotope": "133Cs", "quadrupole_coupling_size_MHz": 1.0, "highest_NQR_line_MHz": 0.209}, "Bi": {"Vzz_1e21_V_per_m2": 8.39, "asymmetry": 0.43, "Vzz_axis": "at right angles to c", "isotope": "209Bi", "quadrupole_coupling_size_MHz": 85.6, "highest_NQR_line_MHz": 14.1}, "Np": {"Vzz_1e21_V_per_m2": null}, "Se1": {"Vzz_1e21_V_per_m2": -2.12, "asymmetry": 0.0}, "Se2": {"Vzz_1e21_V_per_m2": -13.9, "asymmetry": 0.16}}}, "structure": {"cell": {"a": 8.47, "c": 25.495}, "sites": [["Cs", "9d", 0.5, 0, 0.5], ["Bi", "9e", 0.5, 0, 0], ["Np", "3a", 0, 0, 0], ["Se", "6c", 0, 0, 0.2688], ["Se", "18h", 0.161, 0.839, 0.0623]], "relaxed_in": "r²SCAN+rVV10", "starting_structure": "a calculated one from the Alexandria database"}, "ground_state": {"method": "r²SCAN+rVV10", "program": "dft", "energy_above_hull_meV_per_atom": 0, "magnetic_order": "antiferromagnetic", "kind_of_order_is_decided_in_this_method": false}, "notes_on_the_results": {"notes": ["In 10²¹ V/m², Vzz comes out as −2.3 (asymmetry 0.03) at Np. That isn't given as a value, since the f shell may be partly filled, and this calculation can't be relied on for which of its orbitals are filled.", "By Löwdin's projections, Bi's p orbital along the axis of Vzz holds 0.72 electrons, and the two across it 0.76 each on average. These counts move charge from anions to cations, so they compare only between sites with like neighbours, and to about 0.03 electron. In our tests an imbalance of under 0.2 electron followed the gradient poorly.", "The remaining notes are on the crystal's structure and ground state.", "The magnetic order is undecided, since the orders that were compared may have ended in different structures or states."]}, "run_times": {"this_property": ["r²SCAN+rVV10 single point with electric field gradients (30 atoms, 54 k-points, spin-polarised, 800 eV cutoff): 14 min on 32 vCPUs (Intel Xeon).", "r²SCAN+rVV10 single point (30 atoms, 54 k-points, spin-polarised): 3.3 min on 16 vCPUs (Intel Xeon).", "Together these used 8.1 vCPU-hours."]}}